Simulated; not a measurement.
{"formula": "LaRuSbO6", "space_group": "P312", "property": "effective masses", "method": {"name": "r²SCAN without spin–orbit coupling or phonons, as the bare bands' conductivity masses, averaged over each edge's carriers at 300 K", "program": "The DFT code and BoltzTraP2 26.3.1", "known_error": "We have no test on magnets or on bands as narrow as its electrons' and holes', whose masses depend strongly on the functional, and whose real carriers often hop as small polarons."}, "notes": ["A carrier's mass is the harmonic mean over directions.", "The distance to the next band is the least at one k-point, among the states within 0.1 eV of the edge.", "The masses are averaged over magnetic domains.", "Spin–orbit coupling on its heavy atoms can change the masses markedly.", "The moments are held in their order, which a real crystal may have lost at 300 K. Another order, even of nearly the same energy, can halve or double a heavy mass.", "Values are capped at 50 mₑ. A heavier mass is only rough, and the interpolation's noise can make it far too light.", "The remaining notes are on the crystal's structure and ground state.", "The magnetic orders were compared without spin–orbit coupling, which is strong on Ru, and can change which is lowest.", "r²SCAN can choose the wrong magnetic order, or give one to a crystal that really has none."], "caution": "Some of these results are doubtful; see the notes after them.", "values": {"electron_mass_mₑ": 4.2, "electron_masses_by_direction_mₑ": {"in the ab plane": 2.8, "along c": "over 50"}, "electron_density_of_states_mass_mₑ": 7.5, "effective_density_of_conduction_states_at_300_K_per_cm3": 5.2e+20, "distance_to_the_next_conduction_band_of_its_spin_eV": 0.18, "hole_mass_mₑ": 9.5, "hole_masses_by_direction_mₑ": {"in the ab plane": 6.5, "along c": "over 50"}, "hole_density_of_states_mass_mₑ": 11, "effective_density_of_valence_states_at_300_K_per_cm3": 8.7e+20, "distance_to_the_next_valence_band_of_its_spin_eV": 0.58}, "structure": {"cell": {"a": 5.272, "c": 5.191}, "sites": [["La", "1a", 0, 0, 0], ["Ru", "1d", "1/3", "2/3", 0.5], ["Sb", "1f", "2/3", "1/3", 0.5], ["O", "6l", -0.0004, 0.3677, 0.2895]], "relaxed_in": "r²SCAN", "starting_structure": "a calculated one, made by putting other elements into a structure from the Materials Project or the Crystallography Open Database and relaxing it with the learned potential PET-OMat"}, "ground_state": {"method": "r²SCAN", "program": "dft", "energy_above_hull_meV_per_atom": 33, "magnetic_order": "antiferromagnetic", "kind_of_order_is_decided_in_this_method": false}, "notes_on_the_results": {"notes": ["Electrons: 2.79 mₑ in the ab plane and 5400 along c, with a harmonic mean of 4.18. Their density-of-states mass, with all bands and valleys, is 7.52 mₑ. At the edge's own wavevector, the next band of its spin lies 0.33 eV higher. Among the states within 0.1 eV of the edge, that vertical distance falls to about 0.18 eV.", "Holes: 6.45 mₑ in the ab plane and 140 along c, with a harmonic mean of 9.45. Their density-of-states mass, with all bands and valleys, is 10.7 mₑ. At the edge's own wavevector, the next band of its spin lies 0.63 eV lower. Among the states within 0.1 eV of the edge, that vertical distance falls to about 0.58 eV.", "The gap of these bands, 0.48 eV, is well under HSE06's, 1.99, but HSE06 can overstate the gaps of such compounds, so either may be the nearer.", "The real crystal may be a metal, without these band edges.", "The magnetic cell is twice as large as the crystal's primitive cell. That folds the bands, so the next band can be the same one, brought from another wavevector.", "The remaining notes are on the crystal's structure and ground state.", "The magnetic order is undecided, since the lowest states are too close to rank with confidence.", "In its magnetic order, a distortion strains the crystal by up to 1.4% and shifts atoms by up to 0.04 Å, which is averaged out in the structure that is given. Before that averaging, Ru has 6 O (2 at 1.96, 2 at 1.99 and 2 at 2.05 Å).", "Without a U, the gap in r²SCAN of a compound with moments on an open d shell can be several times too narrow.", "The search for the ground state also went on from the structure and moments of another calculation of this crystal, which had ended lower than its usual starts, and whose times aren't counted here. That calculation began from the same starting structure."]}, "run_times": {"this_property": ["r²SCAN single point with band energies, 3 runs (18 atoms, 144 k-points, spin-polarised): from 1.8 min (bands at 1 k-point) to 2.9 min (bands at 185 k-points) on 4 vCPUs (Intel Xeon), summing to 6.6 min.", "r²SCAN single point with band energies, 3 runs (18 atoms, 144 k-points, spin-polarised): from 95 s (bands at 320 k-points) to 3.8 min (bands at 295 k-points) on 16 vCPUs (Intel Xeon), summing to 8.9 min.", "BoltzTraP2, band interpolation and Boltzmann transport (18 atoms, 6 bands, 510 irreducible k-points): 11 s on 4 vCPUs (AMD EPYC).", "Together these used 2.8 vCPU-hours."]}}